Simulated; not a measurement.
{"formula": "Fe3O2(BO3)", "space_group": "Pbam", "property": "band gap and magnetic moments under pressure", "method": {"name": "r²SCAN+U (U = 2.5 eV on Fe), from cells of slightly less and more volume with the shape and atoms relaxed, at 0 K", "program": "dft", "known_error": "In our tests of r²SCAN on nine mostly stiff crystals without moments, the gap's dE/d ln V was on average 1.0 eV from the measured one and its dE/dP 7 meV per GPa, though a soft crystal's error per GPa can be many times that, and those tests say nothing of a magnet's slopes."}, "notes": ["The remaining notes are on the crystal's structure and ground state.", "In our tests on oxides, the gap in r²SCAN with a U missed measured ones by 0.5 eV on average, and was about as often too wide as too narrow.", "r²SCAN+U can choose the wrong magnetic order, or give one to a crystal that really has none."], "caution": "The crystal's structure or ground state is in some doubt; see the notes after the results.", "structure": {"cell": {"a": 9.513, "b": 12.316, "c": 3.08}, "sites": [["Fe", "2a", 0, 0, 0], ["Fe", "2d", 0, 0.5, 0.5], ["Fe", "4g", 0.2444, 0.387, 0], ["Fe", "4h", -0.0018, 0.2261, 0.5], ["B", "4g", 0.2349, 0.638, 0], ["O", "4g", 0.1209, 0.1383, 0], ["O", "4g", 0.1598, 0.542, 0], ["O", "4g", 0.1628, 0.7352, 0], ["O", "4h", 0.1174, 0.918, 0.5], ["O", "4h", 0.1105, 0.3595, 0.5]], "relaxed_in": "r²SCAN+U (U = 2.5 eV on Fe)", "starting_structure": "a measured one from the Crystallography Open Database"}, "values": {"gap_slope_with_pressure_meV_per_GPa": -6.3, "gap_slope_with_log_volume_eV": 1.07, "least_direct_gap_slope_with_log_volume_eV": 1.07, "log_moment_slope_with_log_volume": 0.09, "hydrostatic_bulk_modulus_GPa": 170}, "ground_state": {"method": "r²SCAN+U", "program": "dft", "energy_above_hull_meV_per_atom": 0, "band_gap_eV": 1.11, "magnetic_order": "antiferromagnetic"}, "notes_on_the_results": {"notes": ["With 2% less and more volume (steps of 0.02 in ln V), and the shape and atoms relaxed, in the same magnetic order, the pressure changes by +3.57 and −3.25 GPa, which is a bulk modulus of 170 GPa. Each 1% of volume changes a by 0.28%, b by 0.23% and c by 0.48%.", "The r²SCAN+U gap changes by −20 meV when squeezed and by +23 meV when stretched, so dE/d ln V is 1.07 eV and dE/dP is −6.3 meV per GPa.", "The gap stays direct, so the least direct gap has nearly the same slope.", "The integral of the spin density's size, which is 1.35 μB per atom, changes by −0.19% when squeezed and by +0.18% when stretched, so d ln m/d ln V is 0.09.", "The remaining notes are on the crystal's structure and ground state.", "The lowest calculated mixture of competing phases rests on the fitted energy of Fe, with which that metal's compounds are usually off by 0.1 eV for each of its atoms, and seldom by over 0.3. Alloys and other metal-rich compounds of Fe are left out in r²SCAN+U, and one of them might lower the mixture.", "In its magnetic order, a distortion shifts atoms by up to 0.03 Å, which is averaged out in the structure that is given."]}, "run_times": {"this_property": ["r²SCAN+U relaxation in a fixed cell, 6 runs (72 atoms, 48 k-points, spin-polarised): from 3.3 min (1 step) to 16 min (5 steps) on 16 vCPUs (AMD EPYC), summing to 61 min.", "r²SCAN+U single point with band energies, 3 runs (72 atoms, 48 k-points, bands at 68 k-points, spin-polarised): 4.1 to 5.2 min each on 16 vCPUs (AMD EPYC), summing to 14 min.", "Together these used 20 vCPU-hours."]}}